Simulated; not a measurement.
{"formula": "C12H14N2O2S4", "space_group": "P2_1/c", "property": "Bader charges", "method": {"name": "r²SCAN+rVV10, with Bader's analysis of the density", "program": "our DFT code", "known_error": "In our tests on over 100 crystals, our DFT code's and VASP's mean charges of an element differed by 0.01 e in the median, and by about 0.3 e at most, in perchlorates, where our DFT code's match a calculation with all the electrons."}, "notes": ["Sites are numbered by element in the order of the structure's list, and are given only where an element's atoms differ by 0.05 e or more.", "A Bader charge is not an oxidation state: in a salt it's usually smaller, and in an alloy it also counts how the atoms share the space.", "Our own script averages the atoms' charges, and gives any maximum of the density on a bond between two like atoms of a non-metal or metalloid to those atoms."], "caution": "The crystal's structure or ground state is in some doubt; see the notes after the results.", "values": {"mean_charges_e": {"C": 0.28, "H": 0.03, "O": -1.19, "N": -1.28, "S": 0.3}, "charges_of_unlike_sites_e": {"C1": -0.02, "C2": 0.03, "C3": 0.34, "C4": -0.02, "C5": 1.51, "C6": -0.17, "H1": 0.0, "H2": 0.02, "H3": 0.0, "H4": 0.01, "H5": 0.02, "H6": 0.06, "H7": 0.07, "S1": 0.22, "S2": 0.39}, "mean_basin_volumes_Å3": {"C": 8.4, "H": 6.8, "O": 17.0, "N": 10.1, "S": 27.6}}, "structure": {"cell": {"a": 13.511, "b": 7.837, "c": 6.993, "beta": 102.59}, "sites": [["C", "4e", 0.0181, 0.0774, 0.2667], ["C", "4e", 0.1228, -0.0021, 0.2932], ["C", "4e", 0.1932, 0.1117, 0.2069], ["C", "4e", 0.3333, 0.5497, 0.6087], ["C", "4e", 0.3626, 0.0745, 0.4189], ["C", "4e", 0.4609, 0.5049, 0.921], ["H", "4e", -0.0139, 0.1097, 0.1136], ["H", "4e", 0.0353, 0.4914, 0.1855], ["H", "4e", 0.021, 0.195, 0.3519], ["H", "4e", 0.1186, 0.627, 0.7219], ["H", "4e", 0.1557, -0.0236, 0.4488], ["H", "4e", 0.167, 0.1232, 0.0485], ["H", "4e", 0.1995, 0.2393, 0.2715], ["O", "4e", 0.3421, 0.157, 0.5528], ["N", "4e", 0.2958, 0.043, 0.2421], ["S", "4e", 0.2731, 0.6068, 0.3887], ["S", "4e", 0.4609, 0.6046, 0.7012]], "relaxed_in": "r²SCAN+rVV10", "starting_structure": "a measured one from the Crystallography Open Database"}, "ground_state": {"method": "r²SCAN+rVV10", "program": "our DFT code", "energy_above_hull_meV_per_atom": 174, "magnetic_order": "none"}, "notes_on_the_results": {"notes": ["The remaining notes are on the crystal's structure and ground state.", "Its volume ends 6% smaller than in the measured structure from which it began. The calculation leaves out thermal and zero-point expansion.", "In our tests on crystals of molecules, so narrow a gap in r²SCAN+rVV10 was typically 25 to 40% narrower than HSE06's, which may itself be too narrow."]}, "run_times": {"this_property": ["Our DFT code, r²SCAN+rVV10 single point with Bader charges (68 atoms, 60 k-points): 51 s on 16 vCPUs (Intel Xeon)."]}}